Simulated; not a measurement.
{"formula": "FeNi8", "space_group": "I4/mmm", "property": "shifts of the vibrations at Γ with pressure", "method": {"name": "harmonic modes at Γ, from force constants by displacements in r²SCAN, in cells with 2% less and more volume, with the shape and atoms relaxed, in the same magnetic order", "program": "The DFT code, with our own scripts for the modes and their slopes", "known_error": "In our only test on a metal, Sb, the slope was nearly twice the measured one, while in 14 insulators without moments, half of 62 measured slopes, all under 10 cm⁻¹ per GPa, were met within 0.4."}, "notes": ["A Grüneisen parameter is −d ln ν/d ln V, and a slope is that times the frequency over the bulk modulus, both at zero pressure and 0 K.", "In our tests on 20 non-magnetic metals in r²SCAN, 1.5 times the k-points along each axis changed the highest line's Grüneisen parameter by 3% or less in 18, and by 10 and 14% in the other two.", "In our tests, two codes' Grüneisen parameters differed by up to 0.15 for lines above 170 cm⁻¹, and mostly by up to 0.4 for those from 90 to 150, and none under 90 was compared.", "The k-points can move a metal's low modes far: in our tests a denser mesh raised one by half in one metal, and made a large imaginary one real in another.", "The remaining notes are on the crystal's structure and ground state.", "r²SCAN can give a metal moments that are too large, or that the real one lacks, and can choose the wrong order."], "caution": "Some of these results are doubtful; see the notes after them.", "structure": {"cell": {"a": 7.401, "c": 3.489}, "sites": [["Fe", "2a", 0, 0, 0], ["Ni", "8h", 0.3339, 0.3339, 0], ["Ni", "8i", 0.3333, 0, 0]], "relaxed_in": "r²SCAN", "starting_structure": "a calculated one from the Alexandria database"}, "values": {"highest_mode_slope_cm-1_per_GPa": 2.5, "highest_mode_gruneisen_parameter": 1.98, "least_gruneisen_parameter_of_modes_from_50_cm-1": 1.58, "modes": [{"frequency_cm-1": 188, "symmetry": "A2g", "allowed_in": "neither Raman nor infrared", "gruneisen_parameter": 1.89, "slope_cm-1_per_GPa": 1.6, "kinetic_energy_and_motion": "Ni 100%"}, {"frequency_cm-1": 191, "symmetry": "B2g", "allowed_in": "Raman", "gruneisen_parameter": 1.66, "slope_cm-1_per_GPa": 1.4, "kinetic_energy_and_motion": "Ni 100%"}, {"frequency_cm-1": 192, "symmetry": "B1u", "allowed_in": "neither Raman nor infrared", "gruneisen_parameter": 1.88, "slope_cm-1_per_GPa": 1.6, "kinetic_energy_and_motion": "Ni 100%"}, {"frequency_cm-1": 192, "symmetry": "Eu", "allowed_in": "infrared", "gruneisen_parameter": 1.71, "slope_cm-1_per_GPa": 1.5, "kinetic_energy_and_motion": "Ni 61%, Fe 39%"}, {"frequency_cm-1": 194, "symmetry": "Eg", "allowed_in": "Raman", "gruneisen_parameter": 1.82, "slope_cm-1_per_GPa": 1.6, "kinetic_energy_and_motion": "Ni 100%"}, {"frequency_cm-1": 195, "symmetry": "Eu", "allowed_in": "infrared", "gruneisen_parameter": 1.84, "slope_cm-1_per_GPa": 1.6, "kinetic_energy_and_motion": "Ni 98%"}, {"frequency_cm-1": 198, "symmetry": "A2u", "allowed_in": "infrared", "gruneisen_parameter": 1.8, "slope_cm-1_per_GPa": 1.6, "kinetic_energy_and_motion": "Ni 56%, Fe 44%"}, {"frequency_cm-1": 200, "symmetry": "A2g", "allowed_in": "neither Raman nor infrared", "gruneisen_parameter": 1.58, "slope_cm-1_per_GPa": 1.4, "kinetic_energy_and_motion": "Ni 100%"}, {"frequency_cm-1": 201, "symmetry": "B1g", "allowed_in": "Raman", "gruneisen_parameter": 1.77, "slope_cm-1_per_GPa": 1.6, "kinetic_energy_and_motion": "Ni 100%"}, {"frequency_cm-1": 247, "symmetry": "B2u", "allowed_in": "neither Raman nor infrared", "gruneisen_parameter": 2.39, "slope_cm-1_per_GPa": 2.7, "kinetic_energy_and_motion": "Ni 100%"}, {"frequency_cm-1": 253, "symmetry": "Eu", "allowed_in": "infrared", "gruneisen_parameter": 2.28, "slope_cm-1_per_GPa": 2.6, "kinetic_energy_and_motion": "Ni 87%"}, {"frequency_cm-1": 260, "symmetry": "Eg", "allowed_in": "Raman", "gruneisen_parameter": 2.17, "slope_cm-1_per_GPa": 2.5, "kinetic_energy_and_motion": "Ni 100%"}, {"frequency_cm-1": 265, "symmetry": "A2u", "allowed_in": "infrared", "gruneisen_parameter": 2.04, "slope_cm-1_per_GPa": 2.5, "kinetic_energy_and_motion": "Ni 55%, Fe 45%"}, {"frequency_cm-1": 266, "symmetry": "A1g", "allowed_in": "Raman", "gruneisen_parameter": 2.11, "slope_cm-1_per_GPa": 2.5, "kinetic_energy_and_motion": "Ni 100%"}, {"frequency_cm-1": 268, "symmetry": "B2g", "allowed_in": "Raman", "gruneisen_parameter": 2.15, "slope_cm-1_per_GPa": 2.6, "kinetic_energy_and_motion": "Ni 100%"}, {"frequency_cm-1": 271, "symmetry": "B1g", "allowed_in": "Raman", "gruneisen_parameter": 2.09, "slope_cm-1_per_GPa": 2.6, "kinetic_energy_and_motion": "Ni 100%"}, {"frequency_cm-1": 277, "symmetry": "A1g", "allowed_in": "Raman", "gruneisen_parameter": 2.02, "slope_cm-1_per_GPa": 2.5, "kinetic_energy_and_motion": "Ni 100%"}, {"frequency_cm-1": 284, "symmetry": "Eu", "allowed_in": "infrared", "gruneisen_parameter": 1.98, "slope_cm-1_per_GPa": 2.5, "kinetic_energy_and_motion": "Ni 64%, Fe 36%"}], "bulk_modulus_GPa": 221, "percent_change_of_axes_for_1_percent_of_volume": {"a": 0.33, "c": 0.33}}, "ground_state": {"method": "r²SCAN", "program": "dft", "energy_above_hull_meV_per_atom": 0, "magnetic_order": "ferromagnetic"}, "notes_on_the_results": {"notes": ["If it's really a metal, free electrons largely hide the infrared lines.", "A separate calculation of its harmonic spectrum, by frozen waves, found no imaginary mode at its own wavevectors."]}, "run_times": {"this_property": ["r²SCAN relaxation in a fixed cell, 7 runs (9 atoms, 1,029 k-points, spin-polarised): from 17 s (1 step) to 25 s (3 steps) on 16 vCPUs (AMD EPYC), summing to 2.4 min.", "r²SCAN finite-difference Γ-point phonons with their ground state, 3 runs (9 atoms, 1,029 k-points, spin-polarised): 8.7 to 10 min each on 16 vCPUs (AMD EPYC), summing to 28 min.", "Together these used 8.0 vCPU-hours."]}}